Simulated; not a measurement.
{"material": "amorphous Si₁₉Ge₆Te₄₀.₅Se₃₄.₅", "family": "chalcogenide glasses", "design": {"Ge": 6, "As": 0, "Sb": 0, "Si": 19, "Ga": 0, "chalcogens": {"Te": 54, "Se": 46}}, "nominal_atomic_percent": {"Si": 19, "Ge": 6, "Te": 40.5, "Se": 34.5}, "method": "A learned potential (a NEP fitted to r²SCAN-D3) cooled 16 melts of about 400 atoms from 1400 K at 0.5 K/ps in LAMMPS. The melts were cooled under 0.1 GPa, which was then released. The densities and neighbours are the potential's, at 300 K, over the 16 that stayed amorphous. The mean coordination counts an atom's neighbours, which lie within 1.18 times the sum of the covalent radii. The neighbours are counted in the same way. The rest are means over small cells, which the potential quenched faster. r²SCAN-D3 in the DFT code relaxed the atoms without spin, in a cell whose volume the potential had set, and HSE06 was run on the result. A gap lies between a cell's highest filled and lowest empty levels at Γ. The gap without tail states leaves about four orbitals per hundred atoms out of each band. The formation energy is from the elements' crystals, with no correction. The quench is many orders of magnitude faster than any real melt's, and the glass has no hydrogen or pores, so a deposited film may be denser or lighter. This composition may crystallise or unmix when it is really melted. In tests r²SCAN-D3 lowered the potential's resting cells by 20 to 75 meV/atom, so the potential's structures are approximate.", "check_against_measurements": {"summary": "This method's density was compared with 44 bulk chalcogenide glasses. It was 5% low on average and 12% low at worst, and a change between any two was off by 4.4% (root mean square). Between like glasses of one series it did no better than keeping the volume of an atom constant. The error follows the composition, for a reason that is unchecked. Ge–As–Se glasses with at most 25% Ge and at least 60% Se were 6 to 10% too light and GeS₂ 12%, while selenides with 33 to 40% Ge were within 2%, glasses with Ga within about 3%, and tellurides 0 to 5% too light. The number density is the same quantity over the known mean mass, so it has the same errors. No deposited film was compared, and nor was any gap, formation energy or coordination number.", "properties": {"density": {"bar": "met", "least_change_taken_as_resolved": "13%"}, "number density": {"bar": "met", "least_change_taken_as_resolved": "13%"}}}, "density_g_per_cm3": {"mean": 4.18, "standard_error": 0.012}, "atoms_per_nm3": {"mean": 28.406, "standard_error": 0.079}, "mean_coordination": {"mean": 2.534, "standard_error": 0.004}, "formation_energy_ev_per_atom": {"mean": -0.139, "standard_error": 0.006}, "r2scan_gap_ev": {"mean": 0.845, "standard_error": 0.049}, "r2scan_gap_without_tail_states_ev": {"mean": 1.403, "standard_error": 0.043}, "hse06_gap_ev": {"mean": 1.232, "standard_error": 0.058}, "hse06_gap_without_tail_states_ev": {"mean": 1.861, "standard_error": 0.042}, "each_glass_density_g_per_cm3": [4.241, 4.177, 4.193, 4.177, 4.204, 4.166, 4.141, 4.171, 4.268, 4.085, 4.109, 4.207, 4.197, 4.14, 4.216, 4.189], "neighbours": {"Ge": {"Ge": {"number": 0.146, "distance_angstrom": 2.526}, "Si": {"number": 0.016, "distance_angstrom": 2.477}, "Se": {"number": 1.43, "distance_angstrom": 2.412}, "Te": {"number": 2.359, "distance_angstrom": 2.635}}, "Si": {"Ge": {"number": 0.005, "distance_angstrom": 2.477}, "Si": {"number": 0.026, "distance_angstrom": 2.326}, "Se": {"number": 3.049, "distance_angstrom": 2.296}, "Te": {"number": 0.919, "distance_angstrom": 2.532}}, "Se": {"Ge": {"number": 0.249, "distance_angstrom": 2.412}, "Si": {"number": 1.679, "distance_angstrom": 2.296}, "Se": {"number": 0.005, "distance_angstrom": 2.407}, "Te": {"number": 0.071, "distance_angstrom": 2.619}}, "Te": {"Ge": {"number": 0.35, "distance_angstrom": 2.635}, "Si": {"number": 0.431, "distance_angstrom": 2.532}, "Se": {"number": 0.06, "distance_angstrom": 2.619}, "Te": {"number": 1.247, "distance_angstrom": 2.813}}}, "small_cells": {"asked": 6, "relaxed": 6, "with_hse06": 6, "whose_relaxation_ended_early": 0, "with_crystalline_order": 0}, "run_times": ["a learned potential's quench at 0.5 K/ps in LAMMPS, 4 melts to a run, 4 runs (400 atoms): 6,054 to 11,433 s each on 4 vCPUs (AMD EPYC).", "a learned potential's quench of 6 small cells in LAMMPS (79 atoms): 412 s on 4 vCPUs (AMD EPYC).", "r²SCAN-D3 relaxation, 6 runs (79 to 81 atoms): 127 to 651 s each on 16 vCPUs (AMD EPYC, Intel Xeon).", "r²SCAN-D3 single point, 6 runs (79 to 81 atoms): 8 to 21 s each on 16 vCPUs (AMD EPYC).", "HSE06 single point, 6 runs (79 to 81 atoms): 40 to 56 s each on 16 vCPUs (AMD EPYC)."]}